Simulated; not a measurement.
{"formula": "Ag2In4Sn", "space_group": "Cm", "property": "plasma frequency and Fermi velocity", "method": {"name": "r²SCAN", "program": "The DFT code and BoltzTraP2 26.3.1", "known_error": "In our tests on 28 metals, its plasma frequencies missed the measured ones by 13% in the median and were mostly too high, most of all in the magnets Fe and FeSn, at 1.7 and 2.6 times the measured."}, "notes": ["BoltzTraP2 interpolated the bands from 9697 irreducible k-points. The sums over the Fermi surface are at 300 K, without spin–orbit coupling. The plasma frequency is Drude's, unscreened. All electrons are taken to have one mean free path λ, which isn't calculated. Correlations that make electrons heavier are left out.", "The remaining notes are on the crystal's structure and ground state.", "r²SCAN puts grey tin, the reference for Sn, about 0.1 eV per atom too far below white tin, the metal (against the real difference in Mehl et al., arXiv:2010.07168). So a metal's formation energy can be about 0.1 eV too high for each Sn atom, as our fit to measured intermetallics also finds, with a wide scatter. That changes its energy above the hull only where elemental Sn is a competing phase."], "caution": "The crystal's structure or ground state is in some doubt; see the notes after the results.", "values": {"plasma_frequency_eV": 4.45, "rms_fermi_velocity_1e5_m_per_s": 6.83, "resistivity_times_mean_free_path_1e-16_ohm_m2": 18.0, "lowest_plasma_frequency_eV": 3.83, "highest_plasma_frequency_eV": 5.08, "resistivity_times_mean_free_path_along_best_axis_1e-16_ohm_m2": 14.6, "resistivity_times_mean_free_path_along_worst_axis_1e-16_ohm_m2": 22.8}, "structure": {"cell": {"a": 11.501, "b": 8.643, "c": 7.678, "beta": 112.76}, "sites": [["Ag", "2a", 0, 0, 0], ["Ag", "2a", -0.033, 0, 0.3484], ["Ag", "4b", 0.094, 0.2841, -0.093], ["In", "2a", 0.1206, 0, 0.7368], ["In", "2a", 0.2103, 0, 0.3555], ["In", "2a", 0.6916, 0, 0.2216], ["In", "2a", 0.7183, 0, 0.7269], ["In", "4b", 0.3589, 0.2524, 0.0803], ["In", "4b", 0.3754, 0.2831, 0.5568], ["Sn", "2a", 0.3921, 0, 0.8221], ["Sn", "2a", 0.4803, 0, 0.3622]], "relaxed_in": "r²SCAN", "starting_structure": "a calculated one from the Alexandria database"}, "ground_state": {"method": "r²SCAN", "program": "dft", "energy_above_hull_meV_per_atom": 119, "magnetic_order": "none"}, "notes_on_the_results": {"notes": ["The plasma frequency is 5.08 eV at 4° from the normal to the ab plane, 4.36 along b and 3.83 at 4° from a, with a root mean square of 4.45. On their own k-mesh, these sums have 0.41 states per eV and atom at the Fermi level.", "The resistivity times λ is 14.6 × 10⁻¹⁶ Ω m² at 4° from the normal to the ab plane, 18.6 along b and 22.8 at 4° from a, with a harmonic mean of 18.0.", "The remaining notes are on the crystal's structure and ground state.", "The crystal's relaxation moved far from the starting structure."]}, "run_times": {"this_property": ["r²SCAN single point with band energies, 23 runs (14 atoms, 144 k-points): from 33 s (bands at 65 k-points) to 4.5 min (bands at 1,078 k-points) on 16 vCPUs, summing to 54 min.", "BoltzTraP2, band interpolation and Boltzmann transport, 4 runs (14 atoms): from 4 s (7 bands, 65 irreducible k-points) to 11 s (8 bands, 1,264 irreducible k-points) on 4 vCPUs (Intel Xeon), summing to 26 s.", "BoltzTraP2, band interpolation and Boltzmann transport, 2 runs (14 atoms, 8 bands): 34 s (3,496 irreducible k-points) and 6.4 min (9,697 irreducible k-points) on 32 vCPUs.", "Together these used 18 vCPU-hours."]}}